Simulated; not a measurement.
{"formula": "CoZrBr6", "space_group": "C2/c", "property": "electric field gradients and quadrupole couplings", "method": {"name": "r²SCAN+U+rVV10 (U = 2.3 eV on Co)", "program": "dft", "known_error": "In our tests on 74 crystals, none a known magnet or with a U, 83 quadrupole couplings lay typically 10% from the measured ones, but small ones can be far off, and in four salts with nearly degenerate d orbitals Fe's Mössbauer splittings were mostly 1.6 to 3 times too large."}, "notes": ["The gradients are for atoms at rest. Vzz is the tensor's principal value of largest size. A coupling is the size of eQVzz/h, for the isotope's tabulated quadrupole moment Q (Stone, IAEA, INDC(NDS)-0833, 2021). A site's number counts its element's sites in the structure's order.", "The gradients are those of the magnetic state, whose order, uneven filling of the orbitals or slight distortion can give a site a gradient or an asymmetry that the structure's symmetry forbids. Where it makes a site's atoms differ, the largest is given. An NQR line leaves out the hyperfine field of that order, which would split it.", "The remaining notes are on the crystal's structure and ground state.", "The crystal's structure is within 0.1 Å of space group P-31c.", "In our tests on five chlorides and bromides, the gap in r²SCAN with a U was up to 1.5 eV too narrow.", "r²SCAN+U+rVV10 can choose the wrong magnetic order, or give one to a crystal that really has none.", "With a U, an order of the d orbitals can distort a crystal far more than it really does."], "caution": "The crystal's structure or ground state is in some doubt; see the notes after the results.", "values": {"sites": {"Co": {"Vzz_1e21_V_per_m2": 8.09, "asymmetry": 0.01, "isotope": "59Co", "quadrupole_coupling_size_MHz": 82.2, "highest_NQR_line_MHz": 17.6}, "Zr": {"Vzz_1e21_V_per_m2": 0.184, "asymmetry": 0.58, "isotope": "91Zr", "quadrupole_coupling_size_MHz": 0.785, "highest_NQR_line_MHz": 0.222}, "Br1": {"Vzz_1e21_V_per_m2": -14.7, "asymmetry": 0.21, "Vzz_axis": "at 89° to its shortest bond (to Co)", "isotope": "79Br", "quadrupole_coupling_size_MHz": 110, "highest_NQR_line_MHz": 55.3}, "Br2": {"Vzz_1e21_V_per_m2": -14.1, "asymmetry": 0.25, "Vzz_axis": "at 90° to its shortest bond (to Co)", "isotope": "79Br", "quadrupole_coupling_size_MHz": 106, "highest_NQR_line_MHz": 53.3}, "Br3": {"Vzz_1e21_V_per_m2": -14.4, "asymmetry": 0.27, "Vzz_axis": "at 89° to its shortest bond (to Co)", "isotope": "79Br", "quadrupole_coupling_size_MHz": 108, "highest_NQR_line_MHz": 54.6}}}, "structure": {"cell": {"a": 6.543, "b": 11.38, "c": 12.472, "beta": 90.32}, "sites": [["Co", "4e", 0, 0.0014, 0.25], ["Zr", "4e", 0, 0.3335, 0.25], ["Br", "8f", 0.1494, 0.1659, 0.3725], ["Br", "8f", 0.1716, 0.1582, 0.8705], ["Br", "8f", 0.1775, 0.4938, 0.3713]], "relaxed_in": "r²SCAN+U+rVV10 (U = 2.3 eV on Co)", "starting_structure": "a calculated one, made by putting other elements into a structure from the Materials Project or the Crystallography Open Database and relaxing it with the learned potential PET-OMat"}, "ground_state": {"method": "r²SCAN+U+rVV10", "program": "dft", "energy_above_hull_meV_per_atom": 3, "magnetic_order": "antiferromagnetic"}, "notes_on_the_results": {"notes": ["By Löwdin's projections, Br1's p orbital along the axis of Vzz holds 1.87 electrons, and the two across it 1.76 each on average; Br2's p orbital along the axis of Vzz holds 1.87 electrons, and the two across it 1.76 each on average; Br3's p orbital along the axis of Vzz holds 1.87 electrons, and the two across it 1.76 each on average. These counts move charge from anions to cations, so they compare only between sites with like neighbours, and to about 0.03 electron. In our tests an imbalance of under 0.2 electron followed the gradient poorly.", "The remaining notes are on the crystal's structure and ground state.", "The crystal's relaxation began in space group P-31c with 16 atoms in the primitive cell, and didn't keep that symmetry.", "The electrons with a U may settle in several states, and this is the lowest that a search found in this cell."]}, "run_times": {"this_property": ["r²SCAN+U+rVV10 single point with electric field gradients (16 atoms, 108 k-points, spin-polarised): 65 s on 16 vCPUs (AMD EPYC).", "r²SCAN+U+rVV10 single point (16 atoms, 108 k-points, spin-polarised): 44 s on 16 vCPUs (AMD EPYC).", "Together these used 29 vCPU-minutes."]}}